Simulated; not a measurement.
{"formula": "Ag2CrF8", "space_group": "P-1", "property": "relaxed structure and formation energy", "method": {"name": "r²SCAN", "program": "dft", "known_error": "On oxides and halides in our tests, it missed measured formation enthalpies by 0.07 eV per atom and volumes by 1% on average. Its competing phases and elements may have used any of our builds. Put on one zero, their energies agreed within 0.13 meV per atom in nine of ten, but about one magnetic run in fifty ended in another state."}, "notes": ["The hull is built from a list of measured and predicted phases of these elements, in the same method. Most of those were relaxed by a learned potential and then loosely by DFT, which in a few left the potential's cell as it was.", "In our tests the cohesive energies of 22 transition metals missed by 0.4 eV per atom on average, and a compound carries its elements' errors in proportion.", "A label such as F1 counts that element's sites, in the structure's order.", "The formation energy is relative to fcc Ag, antiferromagnetic bcc Cr and F₂ molecules.", "Our list of phases has no other structure of this formula, so none was compared.", "Its gap is called direct or indirect in the zone of the magnetic cell, which is twice as large as the crystal's primitive cell and folds its bands.", "r²SCAN can choose the wrong magnetic order, or give one to a crystal that really has none."], "caution": "Some of these results are doubtful; see the notes after them.", "structure": {"cell": {"a": 4.219, "b": 5.315, "c": 6.708, "alpha": 68.28, "beta": 90.03, "gamma": 91.8}, "sites": [["Ag", "2i", 0.2291, 0.2916, 0.4131], ["Cr", "1a", 0, 0, 0], ["F", "2i", 0.2525, 0.0986, 0.7564], ["F", "2i", 0.2283, 0.7101, 0.1308], ["F", "2i", 0.2413, 0.2018, 0.1084], ["F", "2i", 0.2692, 0.7044, 0.5711]], "relaxed_in": "r²SCAN", "before_relaxation": {"source": "a calculated one from the Alexandria database", "space_group": "P-1", "cell": {"a": 4.304, "b": 6.082, "c": 6.371, "alpha": 68.97, "beta": 89.44, "gamma": 89.93}, "sites": [["Ag", "2i", 0.2284, 0.3589, 0.3827], ["Cr", "1a", 0, 0, 0], ["F", "2i", 0.2315, 0.0868, 0.7322], ["F", "2i", 0.2352, 0.7349, 0.12], ["F", "2i", 0.2457, 0.1688, 0.1167], ["F", "2i", 0.2715, 0.6307, 0.6111]]}}, "values": {"formation_energy_eV_per_atom": -1.922, "energy_above_hull_meV_per_atom": 55, "cohesive_energy_eV_per_atom": 3.4, "band_gap_eV": 0.1, "gap_is_direct": false, "least_direct_gap_eV": 0.16, "density_g_per_cm3": 4.99, "volume_Å3_per_atom": 12.7, "magnetic_order": "antiferromagnetic", "kind_of_order_is_decided_in_this_method": true, "net_moment_μB_per_formula_unit": 0.0, "dimensions_of_bonding": 3, "is_polar": false, "nearest_neighbours_Å": {"Cr–F": 1.78, "Ag–F": 2.11}, "neighbours": {"Ag": "7 F (5 at 2.11 to 2.33 and 2 at 2.77 to 2.91 Å) [distorted AgF₇ pentagonal bipyramid; 1 more F at 3.35 Å]", "Cr": "6 F (2 at 1.78, 2 at 1.80 and 2 at 1.85 Å) [CrF₆ octahedron]", "F1": "1 Cr at 1.85 Å and 1 Ag at 2.15 Å (Cr–F–Ag 141°)", "F2": "1 Cr at 1.78 Å and 1 Ag at 2.33 Å (Cr–F–Ag 144°)", "F3": "1 Cr at 1.80 Å and 1 Ag at 2.27 Å (Cr–F–Ag 135°)", "F4": "4 Ag (2 at 2.11 to 2.12 and 2 at 2.77 to 2.91 Å, the nearest two 174° apart)"}, "shortest_distances_of_other_pairs_Å": {"Ag–Ag": 3.41, "Ag–Cr": 3.75}, "lowest_mixture_of_other_formulas": [{"formula": "AgCrF6", "space_group": "P-1", "share_of_atoms": 0.727, "formation_energy_eV_per_atom": -2.221, "structure_is_by_analogy": true}, {"formula": "AgF2", "space_group": "Pbca", "share_of_atoms": 0.273, "formation_energy_eV_per_atom": -1.328, "structure_is_from": "the Materials Project"}], "energy_above_that_mixture_meV_per_atom": 55}, "notes_on_the_results": {"notes": ["DFT reaches this structure both by itself and after a learned potential has taken the relaxation's first steps. Its relaxation looked for no distortion of lower symmetry, except any that an order of spins or orbitals brings. A separate calculation of its harmonic phonons, in the same method, gave an imaginary mode. That may mean that the crystal would distort at 0 K, but in a metal or a magnet it can also be only an error of that calculation. These values are for the structure as given.", "Through its 7 F, Ag shares edges with 4 Ag, and corners with 4 Ag and 3 Cr. Through its 6 F, Cr shares corners with 6 Ag.", "Without a U, the gap in r²SCAN of a compound with moments on an open d shell can be several times too narrow."]}, "run_times": {"relaxation_and_ground_state": ["The learned potential PET-OMat, first guess at the structure, which DFT may not use (11 atoms): 9 s on 4 vCPUs (AMD EPYC).", "r²SCAN single point, 3 runs (11 atoms): from 15 s (144 k-points, light settings) to 28 s (64 k-points, spin-polarised) on 4 vCPUs (AMD EPYC), summing to 68 s.", "r²SCAN single point, 29 runs (spin-polarised): from 7 s (11 atoms, 120 k-points, light settings) to 95 s (22 atoms, 336 k-points) on 16 vCPUs (AMD EPYC), summing to 7.7 min.", "r²SCAN relaxation, 14 runs: from 9 s (11 atoms, 120 k-points, spin-polarised, 2 steps) to 2.2 min (22 atoms, 126 k-points, spin-polarised, 13 steps) on 16 vCPUs (AMD EPYC), summing to 15 min.", "r²SCAN single point, 2 runs (22 atoms, spin-polarised, light settings): 17 s (72 k-points) and 20 s (64 k-points) on 16 vCPUs (AMD EPYC).", "r²SCAN single point with band energies, 3 runs (22 atoms, 336 k-points, spin-polarised): from 50 s (bands at 83 k-points) to 93 s (bands at 279 k-points) on 16 vCPUs (AMD EPYC), summing to 3.4 min.", "Together these used 7.2 vCPU-hours."]}}